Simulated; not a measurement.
{"formula": "Bi2FeO6", "space_group": "P4_2/mnm", "property": "magnetic ground state among collinear orders", "method": {"name": "r²SCAN+U (U = 2.5 eV on Fe)", "program": "dft", "known_error": "On oxides and halides with a U in our tests, it told rightly whether a magnet has a net moment or is an antiferromagnet in 158 of 184, missed measured ordered moments by 0.3 μB on average, and gave an order to 10 of 11 that really have none. Its competing phases and elements may have used any of our builds. Put on one zero, their energies agreed within 0.13 meV per atom in nine of ten, but about one magnetic run in fifty ended in another state."}, "notes": ["The moments are spins alone, and a site's is that within a sphere whose radius is about 0.4 of its atom's shortest bond.", "A label such as O1 counts that element's sites, in the structure's order.", "The values with spin–orbit coupling rest on a further run, with no atom moved and the spins started along c. All the others leave it out.", "Moments that are too large can reverse the polarisation's sign, as they do in iron."], "caution": "Some of these results are doubtful; see the notes after them.", "values": {"magnetic_order": "ferromagnetic", "kind_of_order_is_decided_in_this_method": true, "net_moment_μB_per_formula_unit": 4.48, "magnetisation_T": 0.44, "site_moments_μB": {"Fe": 3.97, "O1": 0.04, "O2": 0.04}, "spin_polarisation_at_fermi_level_percent": -57, "with_spin_orbit": {"sizes_of_spin_moments_μB": {"Fe": 3.96}, "net_spin_moment_μB_per_formula_unit": 4.46}, "without_it_on_the_same_k_points": {"sizes_of_spin_moments_μB": {"Fe": 3.97}, "net_spin_moment_μB_per_formula_unit": 4.48}, "list_of_orders": [{"order": "parallel spins", "energy_meV_per_magnetic_atom": 0}, {"order": "spins opposed in 1/4 of the Fe–Fe pairs at 4.88 Å and 1/4 at 6.04 Å", "energy_meV_per_magnetic_atom": 16.9}, {"order": "spins opposed in none of the Fe–Fe pairs at 4.88 Å and half at 6.04 Å", "energy_meV_per_magnetic_atom": 23}, {"order": "spins opposed in half of the Fe–Fe pairs at 4.88 Å and half at 6.04 Å", "energy_meV_per_magnetic_atom": 35}, {"order": "spins opposed in all of the Fe–Fe pairs at 4.88 Å and half at 6.04 Å", "energy_meV_per_magnetic_atom": 66}]}, "structure": {"cell": {"a": 4.876, "c": 9.916}, "sites": [["Bi", "4e", 0, 0, 0.3335], ["Fe", "2a", 0, 0, 0], ["O", "4f", 0.2962, 0.2962, 0], ["O", "8j", 0.3122, 0.3122, 0.3415]], "relaxed_in": "r²SCAN+U (U = 2.5 eV on Fe)", "starting_structure": "a guess, made by putting other elements into another crystal's structure, and relaxing or resizing it with learned potentials"}, "ground_state": {"method": "r²SCAN+U", "program": "dft", "energy_above_hull_meV_per_atom": 65}, "notes_on_the_results": {"notes": ["By their coarse meshes of k-points, the list's energies can be several meV off.", "The polarisation is averaged over about 0.1 eV, and is negative since it favours the minority spin.", "In r²SCAN the crystal comes out antiferromagnetic instead.", "This is the lowest state found from seven collinear starts. The list's distances and energies, per Fe, are from rougher runs with fewer k-points, on the structure relaxed from parallel spins. With the two compared states relaxed and with the full k-points, the best other state lies 5.6 meV per Fe higher. The best other state turns over less often than the simplest orders do, as with two layers up and two down, or unevenly, as with one spin in four. Against parallel spins, the lowest of the simplest lies at +50 meV per Fe with the full k-points. The list leaves out further states, from +47 up.", "The electrons with a U may settle in several states, and this is the lowest that a search found in this cell.", "The crystal comes out as a metal with its U, which suits insulators: a U favours moments, and an order of charges or orbitals that would open a gap can be missed."]}}